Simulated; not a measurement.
{"formula": "Sr3FeSbO7", "space_group": "I4mm", "property": "piezoelectric response", "method": {"name": "r²SCAN+U (U = 2.5 eV on Fe), from the Berry phases and stresses of strained cells, the Born charges and the vibrations at Γ, at 0 K, with those charges from Berry phases, and with the electronic permittivity in HSE06, in its magnetic order and averaged over that order's domains", "program": "dft", "known_error": "In our tests of r²SCAN on three crystals like wurtzite, d₃₃ was 2 to 20% from the measured one, and a soft crystal's coefficients, or those whose electrons' and atoms' parts largely cancel, can be much further off; none of those tests was on a magnet."}, "notes": ["Perturbation theory here doesn't take r²SCAN with spin, so the electronic permittivity, on which k² and g rest in part, is HSE06's. In our tests HSE06's electronic permittivity was 5% below the measured one in MnO, and 7 to 25% below PBEsol+U's in four oxides.", "The coefficients are the independent ones of one structural domain, in Voigt's notation, with x along a and y in the plane of a and b. e is for a held strain, and d for a free crystal. Both change sign in the inverted crystal.", "The values leave out spin–orbit coupling.", "The remaining notes are on the crystal's structure and ground state.", "In our tests on oxides, the gap in r²SCAN with a U missed measured ones by 0.5 eV on average, and was about as often too wide as too narrow.", "r²SCAN+U can choose the wrong magnetic order, or give one to a crystal that really has none."], "structure": {"cell": {"a": 3.942, "c": 21.156}, "sites": [["Sr", "2a", 0, 0, 0], ["Sr", "2a", 0, 0, 0.1647], ["Sr", "2a", 0, 0, 0.3718], ["Fe", "2a", 0, 0, 0.5752], ["Sb", "2a", 0, 0, 0.7806], ["O", "2a", 0, 0, 0.4826], ["O", "2a", 0, 0, 0.6905], ["O", "2a", 0, 0, 0.8748], ["O", "4b", 0, 0.5, 0.085], ["O", "4b", 0, 0.5, 0.2858]], "relaxed_in": "r²SCAN+U (U = 2.5 eV on Fe)", "starting_structure": "a calculated one, made by putting other elements into a structure from the Materials Project or the Crystallography Open Database and relaxing it with the learned potential PET-OMat"}, "values": {"largest_longitudinal_e_C_per_m2": 1.47, "largest_longitudinal_d_pC_per_N": 12.0, "largest_shear_d_pC_per_N": 11.0, "size_of_hydrostatic_d_pC_per_N": 7.5, "largest_longitudinal_g_mV_m_per_N": 83.8, "largest_thickness_coupling_k2_percent": 10.2, "largest_shear_thickness_coupling_k2_percent": 4.2, "largest_clamped_film_e31f_C_per_m2": 0.58, "largest_harvesting_figure_GPa": 2.4, "e_C_per_m2": {"e15": -0.68, "e31": -0.15, "e33": -1.47}, "d_pC_per_N": {"d15": -10.9, "d31": 2.3, "d33": -12.0}, "elastic_constants_GPa": {"C11": 259, "C12": 70.2, "C13": 75.1, "C33": 151, "C44": 62.1, "C66": 83.3}}, "ground_state": {"method": "r²SCAN+U", "program": "dft", "energy_above_hull_meV_per_atom": 36, "magnetic_order": "antiferromagnetic"}, "notes_on_the_results": {"notes": ["The longitudinal e is largest in size along c, at −1.47 C/m². Of that, −0.01 comes from the electrons with the atoms held, and −1.46 from the atoms' shifts, to which the vibration at 112 cm⁻¹ (37% Sr, 32% Sb and 25% O, by kinetic energy) gives −1.02.", "A plate's most nearly longitudinal thickness vibration has a coupling k² of up to 10.2%, with the plate's normal along c. Along it, the static permittivity with the cell held is 14.3, and the stiffness against stretching is 151 GPa. A shear thickness vibration's k² is up to 4.2%, with the normal along (x, y, z) = (0.81, 0.00, 0.59). Its motion is along (x, y, z) = (−0.46, 0.00, 0.89), with an e of 0.66 C/m² in size and a stiffness at zero field of 60.3 GPa. The static permittivity along that normal is 18.6.", "In a film that its substrate holds in the plane, the transverse coefficient e₃₁,f, which is the charge on its faces for a stretch in the plane, is up to 0.58 C/m² in size, with the film's normal along c. With that normal, e₃₁,f is +0.58 C/m² for any stretch in the plane. Of the +0.58, −0.05 comes from the electrons with the atoms held, and +0.63 from the atoms' shifts, to which the vibration at 112 cm⁻¹ (37% Sr, 32% Sb and 25% O, by kinetic energy) gives +0.48. The harvesting figure e₃₁,f²/ε is up to 2.4 GPa, with the normal along c, where the film's relative permittivity is 15.9.", "In size, the largest longitudinal d is 12.0 pC/N, along c. The largest voltage coefficient g of a plate with electrodes on its faces, which is d over the free crystal's permittivity, both along its normal, is 83.8 mV m/N, along c. The largest shear coefficient of any cut is 11.0 pC/N in size, with the field along any direction 68° from c, and the shear in a plane that contains the field. The hydrostatic coefficient, which is the polarisation that an equal pressure on all sides gives, is 7.5 pC/N in size. For a field along the polar axis, in whichever sense gives the larger result, the least of the three principal strain coefficients is −2.3 pC/N.", "For comparison, the crystal was relaxed again and calculated wholly in PBEsol, with a U of 3.5 eV on Fe. Its volume there is 0.7% smaller. Its gap on the k-mesh is then 1.07 eV. That gives a largest longitudinal e of 1.66 C/m² and d of 14.7 pC/N. That relaxation, and any run in PBEsol with phonons or Berry phases, count in this record's times, but not in its values."]}, "run_times": {"this_property": ["r²SCAN+U finite-difference Γ-point phonons with their ground state (24 atoms, 48 k-points, spin-polarised): 4.3 min on 16 vCPUs (AMD EPYC).", "r²SCAN+U single point with Berry-phase polarisation, 38 runs (24 atoms, spin-polarised): from 16 s (5×5×5 k-mesh) to 2.0 min (6×6×6 k-mesh) on 16 vCPUs, summing to 33 min.", "HSE06 single point (24 atoms, 24 k-points, spin-polarised): 46 s on 16 vCPUs (AMD EPYC).", "HSE06 DFPT permittivity and Born charges with their ground state (24 atoms, 24 k-points, further k-points of its own for the field's response, spin-polarised): 3.3 min on 32 vCPUs (AMD EPYC).", "PBEsol+U single point (24 atoms, 32 k-points, spin-polarised): 18 s on 4 vCPUs (AMD EPYC).", "PBEsol+U single point (24 atoms, 189 k-points, spin-polarised): 20 s on 16 vCPUs (AMD EPYC).", "PBEsol+U relaxation (24 atoms, 32 k-points, spin-polarised, 7 steps): 17 s on 16 vCPUs (AMD EPYC).", "PBEsol+U single point with band energies, 2 runs (24 atoms, 189 k-points, spin-polarised): 24 s (bands at 22 k-points) and 33 s (bands at 44 k-points) on 16 vCPUs (AMD EPYC).", "PBEsol+U DFPT Γ-point phonons, permittivity and Born charges with their ground state (24 atoms, 48 k-points, further k-points of its own for the field's response, spin-polarised): 2.0 min on 16 vCPUs (AMD EPYC).", "PBEsol+U single point with Berry-phase polarisation, 7 runs (24 atoms, 6×6×6 k-mesh, spin-polarised): 18 to 51 s each on 16 vCPUs, summing to 3.7 min.", "Together these used 14 vCPU-hours."]}}